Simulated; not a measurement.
{"formula": "Tl3VS4", "space_group": "I-43m", "property": "relaxed structure and ground state", "method": {"name": "r²SCANh", "program": "dft", "in_general": "The crystal is relaxed with density functional theory in a plane-wave PAW code, using r²SCANh, a hybrid of r²SCAN with a tenth of exact exchange, with spin. DFT starts from a learned potential's guess (PET-MAD or PET-OMat) where that lies near the starting structure, and from the starting structure too where the guess goes far. A few collinear magnetic orders are tried wherever a moment survives, and the relaxation keeps the starting symmetry unless such an order lowers it. All this is at 0 K, for perfectly ordered crystals, without zero-point energy, spin–orbit coupling, a Hubbard U or long-range dispersion forces. Here r²SCAN relaxes each crystal first and searches its magnetic orders. r²SCANh then relaxes it again on a coarser k-mesh, and its energy is corrected to the usual mesh by the change that r²SCAN shows between the two. That leaves an error of about 2 meV per atom in an insulator, and up to 20 in a metal. Where both functionals give a crystal no moments and a gap of over 0.15 eV, and r²SCAN shows that the coarser mesh displaces its structure, that is corrected in the same way.", "caveats": ["Spin–orbit coupling, which is left out, may narrow this gap. In our tests on 202 insulators with thallium, pooled over methods from PBE and r²SCAN to hybrids and G₀W₀, it took 0.15 eV off the gap in the median, and up to 1.0."]}, "structure": {"cell": {"a": 7.591}, "sites": [["Tl", "6b", 0, 0.5, 0.5], ["V", "2a", 0, 0, 0], ["S", "8c", 0.1632, 0.1632, 0.1632]], "relaxed_in": "r²SCANh", "starting_structure": "a measured one from the Crystallography Open Database", "before_relaxation": {"space_group": "I-43m", "cell": {"a": 7.504}, "sites": [["Tl", "6b", 0, 0.5, 0.5], ["V", "2a", 0, 0, 0], ["S", "8c", 0.167, 0.167, 0.167]]}}, "values": {"volume_Å3_per_atom": 27.34, "density_g_per_cm3": 6.02, "band_gap_eV": 2.81, "least_direct_gap_eV": 2.81, "magnetic_order": "none"}, "measured": ["Measured at an unlisted temperature: a = 7.504 Å (Comptes Rendus Hebdomadaires des Seances de l'Academie des Sciences, Serie C, Sciences Chimiques 287, 47, 1978; COD 1530958). The relaxed volume is 3.5% larger. In the measured cell, the relaxed fractional coordinates put every atom within 0.05 Å of its measured place."], "notes_on_the_results": {"notes": ["Relaxed Tl₃VS₄: space group I-43m, 8 atoms in the primitive cell, 27.34 Å³ per atom, 6.02 g/cm³", "Neighbours: Tl has 4 S at 3.10 Å, 4 Tl at 3.80 Å and 2 V at 3.80 Å. V has 4 S at 2.15 Å [VS₄ tetrahedron]. S has 1 V at 2.15 Å and 3 Tl at 3.10 Å.", "Formation energy: −0.754 eV per atom, from hcp Tl (space group P6_3/mmc), bcc V (space group Im-3m) and orthorhombic S₈ (space group Fddd).", "Magnetism: no moments.", "r²SCAN had relaxed the crystal to 27.33 Å³ per atom.", "Band gap (r²SCANh): 2.81 eV, direct, at N. Spin–orbit coupling, which is left out, may narrow this gap. In our tests on 202 insulators with thallium, pooled over methods from PBE and r²SCAN to hybrids and G₀W₀, it took 0.15 eV off the gap in the median, and up to 1.0. On this structure r²SCAN's gap is 2.22 eV, and direct."]}, "run_times": {"this_calculation": ["r²SCAN single point, 3 runs (8 atoms): from 4 s (3×3×3 k-mesh) to 10 s (4×4×4 k-mesh, spin-polarised) on 4 vCPUs (AMD EPYC), summing to 19 s.", "r²SCAN relaxation, 2 runs (8 atoms): 7 s (4×4×4 k-mesh, 5 steps) and 7 s (6×6×6 k-mesh, 2 steps) on 4 vCPUs (AMD EPYC).", "r²SCANh relaxation (8 atoms, 3×3×3 k-mesh, 4 steps): 26 s on 16 vCPUs (AMD EPYC).", "r²SCAN single point with band energies, 2 runs (8 atoms, 4×4×4 k-mesh): 6 s (bands at 32 k-points) and 6 s (bands at 23 k-points) on 4 vCPUs (AMD EPYC).", "r²SCANh single point with band energies (8 atoms, 4×4×4 k-mesh, bands at 1 k-point): 15 s on 16 vCPUs (AMD EPYC).", "Together these used 14 vCPU-minutes."]}}